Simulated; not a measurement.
{"formula": "YbNiSn", "space_group": "Pnma", "property": "band gap", "method": {"name": "HSE06, without phonons or spin–orbit coupling", "program": "dft", "known_error": "In our tests HSE06 closed several narrow gaps, of up to 0.3 eV, and an optical one of 0.75 eV. A zero can also be false where the real crystal has a lower symmetry."}, "notes": ["The remaining notes are on the crystal's structure and ground state.", "r²SCAN binds trivalent Yb too weakly, by about 0.6 eV for each Yb atom beyond its usual error, and divalent YbCl₂ by 0.4, in our tests against measurement. It also puts Yb's filled 4f levels too high, which narrows the gap of a compound of divalent Yb or closes it."], "caution": "The crystal's structure or ground state is in some doubt; see the notes after the results.", "values": {"band_gap_eV": 0.0, "band_gap_with_spin_orbit_eV": null}, "measured": ["Measured: band gap 0 eV (a metal, no gap)."], "structure": {"cell": {"a": 7.136, "b": 4.458, "c": 7.556}, "sites": [["Yb", "4c", -0.0164, 0.25, 0.1936], ["Ni", "4c", 0.1984, 0.25, 0.591], ["Sn", "4c", 0.3187, 0.25, 0.9158]], "relaxed_in": "r²SCAN", "starting_structure": "a measured one from the Crystallography Open Database"}, "ground_state": {"method": "r²SCAN", "program": "dft", "energy_above_hull_meV_per_atom": 0, "band_gap_eV": 0.0, "band_gap_with_spin_orbit_eV": 0.0, "magnetic_order": "none"}, "notes_on_the_results": {"notes": ["HSE06 with spin–orbit coupling wasn't run, since so plain a metal would have no gap with it either.", "The remaining notes are on the crystal's structure and ground state.", "Learned potentials relaxed some other structures of this formula and put them higher, and DFT didn't calculate them, so one may still be lower.", "Spin–orbit coupling takes the ground state's density of states at the Fermi level from 1.00 to 2.05 per eV per atom. So large a change may come from a sharp peak, and is then unreliable."]}, "run_times": {"this_property": ["HSE06 single point with band energies (12 atoms, 72 k-points, bands at 9 k-points): 5.8 min on 16 vCPUs (AMD EPYC)."]}}